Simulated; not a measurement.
{"formula": "Y2AuAl2", "space_group": "C2/m", "property": "Bader charges", "method": {"name": "r²SCAN, with Bader's analysis of the density", "program": "our DFT code", "known_error": "In our tests on over 100 crystals, our DFT code's and VASP's mean charges of an element differed by 0.01 e in the median, and by about 0.3 e at most, in perchlorates, where our DFT code's match a calculation with all the electrons."}, "notes": ["Sites are numbered by element in the order of the structure's list, and are given only where an element's atoms differ by 0.05 e or more.", "A Bader charge is not an oxidation state: in a salt it's usually smaller, and in an alloy it also counts how the atoms share the space.", "Our own script averages the atoms' charges, and gives any maximum of the density on a bond between two like atoms of a non-metal or metalloid to those atoms.", "Electrons between the atoms, as in an electride, count as an atom's unless the density has a maximum there.", "The values leave out spin–orbit coupling."], "values": {"mean_charges_e": {"Y": 1.6, "Au": -2.81, "Al": -0.19}, "charges_of_unlike_sites_e": {"Y1": 1.63, "Y2": 1.57, "Al1": 0.63, "Al2": -1.02}, "mean_basin_volumes_Å3": {"Y": 17.4, "Au": 34.7, "Al": 21.9}}, "structure": {"cell": {"a": 10.73, "b": 4.466, "c": 10.667, "beta": 117.58}, "sites": [["Y", "4i", 0.0069, 0, 0.3279], ["Y", "4i", 0.1851, 0, 0.1079], ["Au", "4i", 0.2732, 0, 0.6593], ["Al", "4i", 0.3545, 0, 0.4447], ["Al", "4i", 0.481, 0, 0.1146]], "relaxed_in": "r²SCAN", "starting_structure": "a calculated one from the Alexandria database"}, "ground_state": {"method": "r²SCAN", "program": "our DFT code", "energy_above_hull_meV_per_atom": 24, "magnetic_order": "none"}, "run_times": {"this_property": ["Our DFT code, r²SCAN single point with Bader charges (10 atoms, 450 k-points): 13 s on 16 vCPUs (AMD EPYC)."]}}